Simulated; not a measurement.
{"material": "amorphous SiO₂/largely crystalline HfO₂ with an oxide layer of 50% Mo and 50% Pm", "family": "dipole layers between amorphous silica and largely crystalline hafnia", "design": {"dopant": "Mo", "codopant": "Pm", "share": 50}, "added_cations_1e14_per_cm2": {"Mo": 3.63, "Pm": 3.63}, "method": "Learned potentials made this structure. NEP89 quenched the two films, and PET-MAD relaxed them, and then, with every mass set to 25 u, melted the middle of the stack at 5000 K, held it at 3200 K for 4.5 ps, cooled it to 1400 K in 9 ps and then to 100 K, and relaxed it. r²SCAN in our DFT code at 500 eV (PAW, Γ point, dipole correction) then relaxed it for up to 12 steps, towards 0.12 eV/Å. Atoms tagged 0 stayed where the potentials put them, and those tagged 2 moved as one body. The undoped stacks' and crystalline oxides' values were calculated beforehand in our DFT code, with the same PAW files. A threshold shift is the vacuum step of a blank, which is the same stack with a layer of HfO₂, less this stack's. The learned potential is poor for open 4f shells, so it melted La in place of Pm, and only the DFT relaxation tells the two apart. There Pm is trivalent, with its 4f electrons held in the core, so their levels are left out of the gap.", "check_against_measurements": "This method missed its check: for six elements, differences between mean shifts were 0.32 V off, where 0.25 was allowed and predicting no change gives 0.44. That supports a large change's direction, and not its size. The other quantities are unchecked. No measured shift was compared for Mo. No measured shift was compared for Pm.", "limits": "There is no silicon channel, gate metal or fixed charge, and the layer was put at the interface by hand. The potentials have no explicit long-range electrostatics. PET-MAD's energies favour large dipoles more than r²SCAN's do, so it probably exaggerates differences between layers. The slab's free faces can set its gap. The melt's height is fixed by an assumed volume for each oxide, which the added thickness mostly repeats.", "note": "This is one small glass. Its step scatters from glass to glass by 0.6 to 1.2 V, depending on the layer, so only the mean of many is a prediction. A state's shares are as our DFT code divides it among the atoms, and another division would give other shares.", "caution": "Some of these results are doubtful; see the notes after them.", "zero_of_the_shifts": "The blank only adds HfO₂ to HfO₂, which should shift nothing, yet its vacuum step lies 0.26 ± 0.05 V from that of the stack with no layer, for an unknown cause. So the zero of these shifts is unsure by about that much, and those from the blank were mostly more negative than the measured ones.", "threshold_shift_of_all_cells_V": {"mean": -0.366, "standard_error": 0.074, "cells": 124, "mean_from_the_stack_with_no_layer": -0.095}, "r2SCAN": {"vacuum_step_hafnia_less_silica_eV": -0.545, "slab_gap_eV": 2.209, "highest_filled_state_shares": {"Si": 0.0, "O": 0.95, "Hf": 0.05, "Pm": 0.0, "Mo": 0.0}, "lowest_empty_state_shares": {"Si": 0.02, "O": 0.4, "Hf": 0.0, "Pm": 0.0, "Mo": 0.58}, "threshold_shift_V": -1.43, "largest_force_left_eV_per_angstrom": 0.07, "dopants": {"Mo": {"effective_coordination_number": 3.94, "oxygen_bond_angstrom": 1.784, "share_of_its_oxygens_on_Si": 0.41, "share_of_its_oxygens_on_Hf": 0.12}, "Pm": {"effective_coordination_number": 4.83, "oxygen_bond_angstrom": 2.341, "share_of_its_oxygens_on_Si": 0.38, "share_of_its_oxygens_on_Hf": 0.48}}, "Si_O_Si_bridges": 41, "oxygens_on_one_Si": 14, "O_O_bonds": 0}, "structure_from_the_learned_potentials": {"cell_angstrom": [10.5, 10.5, 30.0], "elements": "Si Si O O O Si O Si Si O O Si O O Si O O O O O O Si O O Si Si Si Si O O O Si O O O O Si O Si O O O O O Si O O O Si O O Si O Si O O Si O O O Si O Si O O O O O Si O Si O O O O Hf O Hf O Hf O O Hf O Hf Hf O O Hf O O O Hf O Hf O Hf O O O Hf O Hf O Hf Hf O Hf O O O O O O O O O O O O Hf O O O O Hf Hf O O Hf O O O Hf Hf Hf O Hf O O Hf O O O O O Pm O O O Mo O O O O O O Pm Pm O Mo O Pm Mo O O O O O Mo", "tags": "01101100010001111011011010111101100111011111110010010011101000001100010021211111222212222112121221111122111221211121212122121212122221222111221111111111111111111111111111", "positions_angstrom": [[5.265, 9.789, 6.181], [7.542, 5.772, 9.219], [7.044, 6.628, 13.535], [4.364, 3.748, 6.586], [8.558, 5.082, 10.316], [3.596, 8.872, 13.556], [2.082, 4.79, 7.236], [4.171, 7.804, 8.194], [0.012, 1.104, 6.908], [3.902, 1.275, 12.35], [4.382, 6.175, 7.914], [0.307, 8.926, 5.916], [2.952, 1.602, 7.391], [9.768, 1.506, 13.319], [8.484, 9.352, 10.803], [5.308, 3.146, 13.43], [5.808, 3.299, 17.349], [5.263, 8.869, 7.558], [8.039, 2.646, 9.492], [9.233, 0.274, 11.022], [6.665, 4.502, 8.706], [5.9, 8.238, 10.388], [1.8, 2.928, 9.121], [0.81, 10.486, 6.02], [10.195, 1.37, 11.764], [8.231, 9.89, 6.153], [0.409, 7.784, 17.367], [8.115, 7.848, 13.648], [4.414, 7.449, 13.926], [1.253, 0.888, 11.825], [0.596, 0.721, 8.406], [4.871, 3.924, 12.088], [1.139, 1.36, 15.34], [3.448, 6.298, 5.545], [4.139, 8.991, 5.255], [8.338, 8.581, 12.218], [2.781, 0.423, 11.531], [5.717, 3.302, 10.876], [2.056, 1.378, 8.724], [3.104, 9.392, 12.093], [9.266, 8.397, 9.734], [0.782, 3.977, 13.879], [6.628, 6.865, 9.958], [5.146, 5.512, 12.21], [9.315, 3.705, 9.852], [1.589, 6.454, 12.941], [1.498, 8.148, 5.125], [10.365, 4.466, 8.713], [10.215, 0.878, 14.77], [6.758, 9.815, 5.494], [2.825, 8.132, 7.336], [6.444, 3.1, 9.43], [8.307, 6.558, 8.006], [2.994, 7.885, 5.728], [4.398, 8.177, 9.743], [2.869, 0.568, 9.895], [5.587, 6.861, 12.928], [8.932, 0.849, 6.545], [0.551, 8.645, 12.012], [9.318, 9.075, 5.227], [3.603, 5.219, 6.806], [0.397, 2.699, 6.797], [4.455, 2.186, 7.192], [5.073, 0.924, 6.355], [5.595, 8.149, 11.963], [10.091, 2.819, 10.982], [5.297, 2.321, 8.591], [10.45, 8.149, 7.335], [1.056, 3.74, 7.906], [6.929, 9.49, 10.231], [9.045, 8.014, 8.164], [8.076, 9.159, 7.586], [2.067, 5.724, 24.815], [3.814, 7.405, 19.047], [9.063, 5.724, 24.812], [9.059, 8.648, 19.514], [9.059, 4.623, 21.147], [3.823, 6.002, 20.725], [5.521, 7.15, 20.903], [7.322, 0.798, 20.735], [9.056, 2.914, 24.871], [2.062, 0.473, 24.821], [0.314, 1.765, 24.449], [0.318, 0.511, 22.866], [9.045, 3.362, 19.523], [9.07, 9.602, 23.352], [9.068, 0.475, 24.823], [0.313, 3.238, 23.063], [3.815, 7.013, 24.447], [8.806, 4.025, 17.478], [5.412, 8.85, 17.34], [5.564, 8.163, 24.874], [7.279, 6.073, 20.719], [5.56, 0.473, 24.808], [2.101, 8.678, 19.577], [7.323, 0.506, 22.865], [2.066, 4.351, 23.344], [1.992, 3.131, 17.42], [2.049, 4.628, 21.196], [3.8, 4.647, 19.239], [5.517, 3.338, 19.516], [5.576, 9.874, 21.096], [9.06, 4.349, 23.346], [7.301, 5.76, 22.865], [0.346, 5.972, 20.722], [3.803, 0.781, 20.746], [7.145, 4.756, 19.213], [5.558, 4.353, 23.348], [2.067, 2.915, 24.872], [2.062, 7.146, 20.926], [2.065, 8.166, 24.873], [0.365, 9.888, 19.368], [2.116, 9.88, 21.246], [3.674, 9.982, 19.18], [7.319, 8.484, 23.062], [7.323, 7.525, 19.224], [5.56, 5.721, 24.826], [9.011, 9.87, 21.19], [3.803, 0.504, 22.86], [2.06, 1.902, 20.923], [5.566, 9.595, 23.344], [5.558, 2.914, 24.872], [0.378, 7.357, 19.01], [3.816, 8.48, 23.054], [7.413, 10.006, 19.109], [3.81, 1.764, 24.441], [2.066, 3.379, 19.465], [3.812, 3.228, 23.047], [5.536, 1.898, 20.981], [7.314, 7.013, 24.449], [0.318, 8.484, 23.052], [0.319, 5.761, 22.86], [7.308, 3.234, 23.053], [0.285, 0.82, 20.77], [0.318, 7.017, 24.443], [2.067, 9.601, 23.346], [3.819, 5.757, 22.863], [5.592, 8.644, 19.397], [9.484, 8.599, 17.367], [9.094, 1.068, 15.875], [7.31, 1.767, 24.443], [9.07, 8.163, 24.875], [10.411, 9.714, 14.401], [9.049, 1.903, 21.049], [0.371, 4.677, 19.177], [7.333, 2.222, 19.246], [2.562, 0.934, 17.087], [4.098, 1.889, 15.533], [0.642, 6.519, 16.417], [2.256, 8.491, 14.438], [4.904, 1.418, 14.075], [3.804, 2.093, 19.091], [1.817, 8.688, 17.392], [9.597, 7.141, 13.958], [6.5, 0.99, 14.5], [3.204, 3.966, 12.113], [4.341, 10.045, 14.334], [7.501, 10.095, 16.562], [4.056, 7.233, 16.66], [7.407, 4.22, 15.235], [7.028, 4.492, 16.863], [0.22, 2.173, 19.185], [0.345, 4.163, 16.365], [0.568, 8.213, 13.614], [5.535, 4.615, 21.202], [6.136, 6.049, 16.828], [9.139, 7.132, 20.895], [3.033, 5.09, 14.916], [7.655, 8.805, 14.8], [2.19, 4.865, 13.423]]}, "structure_after_r2SCAN": {"cell_angstrom": [10.5, 10.5, 30.0], "elements": "Si Si O O O Si O Si Si O O Si O O Si O O O O O O Si O O Si Si Si Si O O O Si O O O O Si O Si O O O O O Si O O O Si O O Si O Si O O Si O O O Si O Si O O O O O Si O Si O O O O Hf O Hf O Hf O O Hf O Hf Hf O O Hf O O O Hf O Hf O Hf O O O Hf O Hf O Hf Hf O Hf O O O O O O O O O O O O Hf O O O O Hf Hf O O Hf O O O Hf Hf Hf O Hf O O Hf O O O O O Pm O O O Mo O O O O O O Pm Pm O Mo O Pm Mo O O O O O Mo", "tags": "01101100010001111011011010111101100111011111110010010011101000001100010021211111222212222112121221111122111221211121212122121212122221222111221111111111111111111111111111", "positions_angstrom": [[5.265, 9.789, 6.181], [7.526, 5.785, 9.218], [6.925, 6.625, 13.396], [4.364, 3.748, 6.586], [8.555, 5.119, 10.312], [3.446, 8.978, 13.588], [2.082, 4.79, 7.236], [4.171, 7.804, 8.194], [0.012, 1.104, 6.908], [3.855, 1.314, 12.288], [4.382, 6.175, 7.914], [0.307, 8.926, 5.916], [2.952, 1.602, 7.391], [9.676, 1.414, 13.272], [8.456, 9.364, 10.764], [5.249, 3.213, 13.366], [5.403, 3.632, 17.223], [5.263, 8.869, 7.558], [7.969, 2.677, 9.592], [9.209, 0.284, 10.936], [6.665, 4.502, 8.706], [5.878, 8.261, 10.367], [1.807, 2.929, 9.116], [0.81, 10.486, 6.02], [10.146, 1.362, 11.734], [8.231, 9.89, 6.153], [0.112, 8.218, 17.198], [7.97, 7.858, 13.578], [4.372, 7.634, 13.945], [1.21, 0.925, 11.768], [0.596, 0.721, 8.406], [4.696, 4.025, 12.088], [1.013, 1.242, 15.263], [3.448, 6.298, 5.545], [4.139, 8.991, 5.255], [8.277, 8.608, 12.171], [2.729, 0.443, 11.508], [5.532, 3.46, 10.832], [2.056, 1.378, 8.724], [2.999, 9.419, 12.095], [9.262, 8.389, 9.729], [0.729, 4.051, 14.23], [6.597, 6.873, 9.951], [4.867, 5.632, 12.218], [9.287, 3.725, 9.87], [1.422, 6.42, 13.027], [1.498, 8.148, 5.125], [10.365, 4.466, 8.713], [10.054, 0.85, 14.771], [6.758, 9.815, 5.494], [2.825, 8.132, 7.336], [6.379, 3.14, 9.473], [8.307, 6.558, 8.006], [2.994, 7.885, 5.728], [4.369, 8.188, 9.732], [2.863, 0.553, 9.875], [5.446, 6.954, 12.905], [8.932, 0.849, 6.545], [0.455, 8.687, 12.211], [9.318, 9.075, 5.227], [3.603, 5.219, 6.806], [0.397, 2.699, 6.797], [4.455, 2.186, 7.192], [5.073, 0.924, 6.355], [5.531, 8.227, 11.926], [10.064, 2.838, 10.99], [5.297, 2.321, 8.591], [10.45, 8.149, 7.335], [1.056, 3.74, 7.906], [6.909, 9.502, 10.168], [9.045, 8.014, 8.164], [8.076, 9.159, 7.586], [1.7, 6.098, 24.631], [3.461, 7.762, 18.85], [8.696, 6.098, 24.627], [8.712, 9.009, 19.359], [8.714, 4.993, 20.942], [3.467, 6.371, 20.541], [5.165, 7.518, 20.702], [6.948, 1.146, 20.55], [8.689, 3.288, 24.687], [1.695, 0.847, 24.637], [-0.053, 2.139, 24.265], [-0.049, 0.886, 22.681], [8.653, 3.702, 19.356], [8.703, 9.977, 23.167], [8.701, 0.849, 24.638], [-0.054, 3.612, 22.878], [3.448, 7.387, 24.263], [8.433, 4.353, 17.288], [5.111, 9.176, 17.148], [5.198, 8.537, 24.69], [6.928, 6.433, 20.534], [5.194, 0.847, 24.623], [1.765, 9.05, 19.406], [6.956, 0.88, 22.681], [1.699, 4.725, 23.16], [1.607, 3.419, 17.259], [1.661, 4.988, 21.003], [3.433, 5.008, 19.068], [5.148, 3.699, 19.367], [5.212, 10.238, 20.892], [8.693, 4.723, 23.161], [6.934, 6.134, 22.681], [0.008, 6.329, 20.525], [3.45, 1.137, 20.575], [6.782, 5.111, 19.026], [5.191, 4.727, 23.164], [1.7, 3.29, 24.688], [1.711, 7.512, 20.75], [1.698, 8.54, 24.689], [0.002, 10.238, 19.23], [1.782, 10.242, 21.062], [3.316, 10.366, 18.967], [6.952, 8.858, 22.878], [6.985, 7.869, 19.046], [5.193, 6.095, 24.642], [8.628, 10.237, 21.011], [3.436, 0.878, 22.676], [1.7, 2.255, 20.748], [5.199, 9.969, 23.16], [5.191, 3.288, 24.688], [0.077, 7.714, 18.807], [3.449, 8.854, 22.87], [7.069, 10.348, 18.898], [3.443, 2.138, 24.257], [1.714, 3.714, 19.29], [3.445, 3.602, 22.862], [5.172, 2.266, 20.828], [6.947, 7.387, 24.265], [-0.049, 8.858, 22.868], [-0.048, 6.135, 22.676], [6.941, 3.608, 22.868], [-0.089, 1.194, 20.599], [-0.049, 7.391, 24.259], [1.7, 9.976, 23.162], [3.452, 6.131, 22.679], [5.258, 8.998, 19.196], [9.134, 8.918, 17.218], [8.881, 1.113, 15.794], [6.944, 2.141, 24.259], [8.703, 8.538, 24.69], [10.223, 9.637, 14.559], [8.66, 2.265, 20.886], [0.038, 5.071, 18.913], [6.955, 2.578, 19.085], [2.372, 1.276, 16.984], [3.83, 2.127, 15.42], [0.392, 6.99, 16.185], [2.176, 8.476, 14.502], [4.726, 1.542, 14.057], [3.45, 2.46, 18.94], [1.488, 9.138, 17.242], [9.4, 7.102, 13.948], [6.275, 1.056, 14.598], [3.035, 3.968, 12.236], [4.059, 10.219, 14.376], [7.263, 10.17, 16.382], [3.758, 7.548, 16.527], [6.962, 4.448, 15.093], [6.625, 4.805, 16.707], [-0.162, 2.561, 19.056], [0.0, 4.689, 16.456], [0.42, 8.162, 13.786], [5.18, 4.996, 21.02], [5.744, 6.366, 16.643], [8.811, 7.495, 20.709], [3.027, 5.361, 14.98], [7.429, 8.82, 14.688], [2.101, 4.904, 13.597]]}, "notes_on_the_results": {"known_limit": "Where our DFT code holds a lanthanide's 4f shell in the core, it uses pslibrary's PAW files with an added f projector. That projector was set by agreement with VASP, so a repeat in VASP isn't wholly independent. "}, "run_times": ["melt and quench of 2 cells with the learned potential PET-MAD, 64 runs (170 atoms): 2,472 to 7,018 s each on 4 vCPUs (AMD EPYC, Intel Xeon).", "r²SCAN relaxation in our DFT code, 126 runs (170 atoms): 130 to 1,284 s each on 16 vCPUs (AMD EPYC, Intel Xeon).", "HSE06 single point in our DFT code, 4 runs (170 atoms): 498 to 1,972 s each on 16 vCPUs (AMD EPYC, Intel Xeon)."]}